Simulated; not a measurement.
{"formula": "Ni2RuIr", "space_group": "I-4m2", "property": "orbital make-up of the electronic states", "method": {"name": "r²SCAN, with Löwdin's projections of the states", "program": "our DFT code", "known_error": "In our tests on 61 crystals, our DFT code and VASP agreed within 0.05 eV on a centre and 1 point on a share nine times in ten, but another choice of orbitals often changes a share by 10 to 60% of itself, and typically moves a centre by 0.1 eV, or by 0.3 for an early metal's d and 0.7 for a metal's p."}, "notes": ["Our DFT code projects the states on free atoms' orbitals, made orthogonal by Löwdin's method, and our own script averages over energy, so counts and shares are approximate.", "A shell's centre is the mean energy of the middle 80% of its filled states, over all its element's atoms, and its marks are the means around their 10% and 90% points. Its count includes its share of the bonds, so a formally empty shell has one too.", "Energies are from the Fermi level, and states are counted down to −12 eV. A shell may have gaps between its marks, so its centre is a mean and needn't be a level. Weight in a distant band can pull a mark far out, and the centre too.", "Densities of states are of both spins, and are converged to about 5%, except beside narrow peaks and in dips. Those at the Fermi level are averaged over about 0.1 eV, so beside a steep edge they take in its tail.", "The rest of the states lies in shells that aren't named, such as most elements' outer s, or in no orbital, as between the atoms. Most metals' empty p shells aren't projected on, so their neighbours' counts and shares take in part of that weight.", "These states are calculated without spin–orbit coupling, which would split Ir 5d."], "structure": {"cell": {"a": 3.609, "c": 7.48}, "sites": [["Ni", "2a", 0, 0, 0], ["Ni", "2c", 0, 0.5, 0.25], ["Ru", "2b", 0, 0, 0.5], ["Ir", "2d", 0, 0.5, 0.75]], "relaxed_in": "r²SCAN", "starting_structure": "a calculated one from the Alexandria database"}, "values": {"filled_shells": {"Ni 3d": {"electrons_per_atom": 8.8, "centre_eV": -2.09, "lower_mark_eV": -4.4, "upper_mark_eV": -0.6}, "Ru 4d": {"electrons_per_atom": 7.3, "centre_eV": -3.32, "lower_mark_eV": -5.9, "upper_mark_eV": -0.6}, "Ir 5d": {"electrons_per_atom": 7.9, "centre_eV": -3.9, "lower_mark_eV": -5.9, "upper_mark_eV": -0.9}}, "states_at_the_fermi_level_per_eV_per_atom": 0.87, "mean_states_per_eV_per_atom_in_ranges_from_the_fermi_level": {"−1.5 to 0 eV": 1.53, "−0.3 to 0 eV": 0.96, "0 to 0.3 eV": 0.93, "0 to 1.5 eV": 0.93}, "shares_at_the_fermi_level_percent": {"Ni 3d": 45, "Ru 4d": 30, "Ir 5d": 20, "the rest": 5}, "states_at_the_fermi_level_per_eV_per_atom_of_its_element": {"Ni 3d": 0.79, "Ru 4d": 1.02, "Ir 5d": 0.71}}, "ground_state": {"method": "r²SCAN", "program": "our DFT code", "energy_above_hull_meV_per_atom": 41, "magnetic_order": "none"}, "notes_on_the_results": {"notes": ["Within 1.5 eV of the Fermi level the density of states, per eV and atom and averaged over about 0.1 eV, is highest (2.06) at −0.60 eV. Within 1.5 eV of the Fermi level it is lowest (0.42) at +1.35 eV."]}, "run_times": {"this_property": ["Our DFT code, r²SCAN single point with density of states (4 atoms, 11×11×11 k-mesh, 20×20×20 k-mesh for the density of states): 55 s on 4 vCPUs (AMD EPYC)."]}}